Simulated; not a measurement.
{"formula": "Pt8Cu2Sb", "space_group": "C2/m", "property": "Mössbauer parameters", "of": {"nucleus": "121Sb"}, "method": {"name": "r²SCAN", "program": "dft", "known_error": "In our tests its isomer shifts missed 16 measured ones by 0.5 mm/s on average, and its quadrupole couplings missed 83 measured ones of various elements, three of them Sb's, by 10% in the median."}, "notes": ["The parameters are for atoms at rest. Velocities are for the γ ray of 37.13 keV. The coupling is eQVzz, for the ground level's tabulated quadrupole moment Q of −543 mb (Stone, IAEA, INDC(NDS)-0833, 2021).", "The isomer shift is against InSb, from the density at the nucleus by a straight line that is fitted to the measured shifts of 16 sites. In our tests that line put InSb itself at +0.47 mm/s, and not at zero. How well it ranks similar crystals hasn't been tested.", "Spin–orbit coupling is left out, which can move the gradients at and beside Pt and Sb. In our tests it moved some heavy elements' by next to nothing, and Bi's in Bi₂Se₃ by over half."], "values": {"sites": {"Sb": {"isomer_shift_mm_per_s": 2.2, "quadrupole_coupling_mm_per_s": 2.95, "Vzz_1e21_V_per_m2": -6.73, "asymmetry": 0.5, "Vzz_axis": "at 23° to its shortest bond (to Pt)"}}}, "structure": {"cell": {"a": 14.043, "b": 4.011, "c": 6.122, "beta": 104.91}, "sites": [["Pt", "4i", 0.0958, 0, 0.4559], ["Pt", "4i", 0.1824, 0, 0.919], ["Pt", "4i", 0.3536, 0, 0.7954], ["Pt", "4i", 0.4505, 0, 0.2735], ["Cu", "4i", 0.2732, 0, 0.3625], ["Sb", "2a", 0, 0, 0]], "relaxed_in": "r²SCAN", "starting_structure": "a calculated one from the Alexandria database"}, "ground_state": {"method": "r²SCAN", "program": "dft", "energy_above_hull_meV_per_atom": 80, "magnetic_order": "none"}, "notes_on_the_results": {"notes": ["By Löwdin's projections, Sb's valence shell holds 1.58 s and 3.20 p electrons, of which the p orbital along the axis of Vzz holds 1.09 electrons, and the two across it 1.05 each on average. These counts move charge from anions to cations, so they compare only between sites with like neighbours, and to about 0.03 electron. In our tests an imbalance of under 0.2 electron followed the gradient poorly. In a few test crystals an s electron was worth about −19 mm/s of shift, and a p electron +1."]}, "run_times": {"this_property": ["r²SCAN single point with electric field gradients, 2 runs (11 atoms): 10 s (576 k-points) and 58 s (1,280 k-points) on 16 vCPUs.", "r²SCAN single point (11 atoms, 576 k-points): 54 s on 16 vCPUs (Intel Xeon).", "Together these used 33 vCPU-minutes."]}}